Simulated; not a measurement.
{"formula": "Na3Mn2ThSe6", "space_group": "C2/m", "property": "relaxed structure and formation energy", "method": {"name": "r²SCAN", "program": "our DFT code", "known_error": "On magnetic metals in our tests, it missed measured formation enthalpies by 0.08 eV per atom and volumes by 2% on average. Its competing phases and elements may have used any of our builds. Put on one zero, their energies agreed within 0.13 meV per atom in nine of ten, but about one magnetic run in fifty ended in another state."}, "notes": ["A learned potential took the relaxation's first steps, and DFT finished it. No distortion of lower symmetry was looked for, except any that an order of spins or orbitals brings, so the crystal may be unstable against one.", "The values with spin–orbit coupling rest on a further run, with no atom moved and the spins started along c. All the others leave it out. In our tests on ThN and ThTe, the coupling raised the formation energy by 0.01 eV per atom in our DFT code, but by 0.06 and 0.03 in VASP.", "The hull is built from a list of measured and predicted phases of these elements, in the same method. Most of those were relaxed by a learned potential and then loosely by DFT, which in a few left the potential's cell as it was.", "In our tests the cohesive energies of 22 transition metals missed by 0.4 eV per atom on average, and a compound carries its elements' errors in proportion.", "In our tests the cohesive energies of Th to Cm missed by up to 1 eV per atom.", "The states at the Fermi level are averaged over about 0.1 eV.", "A label such as Na1 counts that element's sites, in the structure's order.", "Our list of phases has no other structure of this formula, so none was compared.", "Thorium has no stable isotope, so this crystal is radioactive.", "Without a U, r²SCAN can turn an insulating sulfide or selenide with moments into a metal, as r²SCAN did GaV₄S₈ in our tests, though most such metals had no gap in HSE06 either.", "r²SCAN can give a metal moments that are too large, or that the real one lacks, and can choose the wrong order."], "caution": "Some of these results are doubtful; see the notes after them.", "structure": {"cell": {"a": 6.849, "b": 12, "c": 7.359, "beta": 108.03}, "sites": [["Na", "2a", 0, 0, 0], ["Na", "4g", 0, 0.3362, 0], ["Mn", "4h", 0, 0.1664, 0.5], ["Th", "2d", 0, 0.5, 0.5], ["Se", "4i", 0.2219, 0, 0.7243], ["Se", "8j", 0.245, 0.1768, 0.2796]], "relaxed_in": "r²SCAN", "before_relaxation": {"source": "a calculated one from the Alexandria database", "space_group": "C2/m", "cell": {"a": 6.876, "b": 11.95, "c": 7.439, "beta": 108.06}, "sites": [["Na", "2a", 0, 0, 0], ["Na", "4g", 0, 0.3377, 0], ["Mn", "4h", 0, 0.1673, 0.5], ["Th", "2d", 0, 0.5, 0.5], ["Se", "4i", 0.2168, 0, 0.719], ["Se", "8j", 0.2472, 0.1783, 0.2818]]}}, "values": {"formation_energy_eV_per_atom": -1.347, "energy_above_hull_meV_per_atom": 39, "cohesive_energy_eV_per_atom": 3.91, "band_gap_eV": 0.0, "states_at_fermi_level_per_eV_per_atom": 0.32, "unenhanced_sommerfeld_coefficient_mJ_per_K2_per_mol_of_atoms": 0.76, "density_g_per_cm3": 5.11, "volume_Å3_per_atom": 23.97, "magnetic_order": "ferromagnetic", "kind_of_order_is_decided_in_this_method": false, "net_moment_μB_per_formula_unit": 9.0, "formation_energy_with_spin_orbit_eV_per_atom": -1.346, "band_gap_with_spin_orbit_eV": 0.0, "states_at_fermi_level_with_spin_orbit_per_eV_per_atom": 0.32, "dimensions_of_bonding": 3, "is_polar": false, "nearest_neighbours_Å": {"Mn–Se": 2.67, "Th–Se": 2.88, "Na–Se": 2.89}, "neighbours": {"Na1": "6 Se (2 at 2.89 and 4 at 3.07 Å) [NaSe₆ octahedron, angles 80 to 100°]", "Na2": "6 Se (2 at 2.93, 2 at 3.04 and 2 at 3.09 Å) [NaSe₆ octahedron, angles 80 to 99°]", "Mn": "6 Se (2 at 2.67 and 4 at 2.73 Å) [MnSe₆ octahedron, angles 86 to 94°]", "Th": "6 Se (2 at 2.88 and 4 at 2.90 Å) [ThSe₆ octahedron, angles 86 to 94°]", "Se1": "2 Mn at 2.73 Å, 1 Th at 2.88 Å and 3 Na (1 at 2.89 and 2 at 3.04 Å)", "Se2": "2 Mn at 2.67 and 2.73 Å, 1 Th at 2.90 Å and 3 Na (1 at 2.93, 1 at 3.07 and 1 at 3.09 Å)"}, "shortest_distances_of_other_pairs_Å": {"Na–Na": 3.93, "Mn–Th": 3.96, "Mn–Mn": 3.97}, "lowest_mixture_of_other_formulas": [{"formula": "NaMn2Se3", "space_group": "P-3m1", "share_of_atoms": 0.5, "formation_energy_eV_per_atom": -0.992, "structure_is_by_analogy": true}, {"formula": "Na2ThSe3", "space_group": "C2/m", "share_of_atoms": 0.5, "formation_energy_eV_per_atom": -1.78, "structure_is_from": "Alexandria"}], "energy_above_that_mixture_meV_per_atom": 39}, "notes_on_the_results": {"notes": ["Through its 6 Se, each Na shares edges with 6 Na, 4 Mn and 2 Th, and corners with 4 Mn and 2 Th. Through its 6 Se, Mn shares edges with 6 Na, 3 Mn and 3 Th, and corners with 6 Na. Through its 6 Se, Th shares edges with 6 Na and 6 Mn, and corners with 6 Na.", "The formation energy is relative to bcc Na, antiferromagnetic δ-Mn (lower in r²SCAN than its usual form), fcc Th and trigonal Se.", "The magnetic order is undecided, since the lowest states are too close to rank with confidence.", "Its Fermi level lies about 0.3 eV below a gap of about 1.2 eV, with 1 hole between them for every 12 atoms."]}, "run_times": {"relaxation_and_ground_state": ["The learned potential PET-OMat, first guess at the structure, which DFT may not use (12 atoms): 7 s on 4 vCPUs (AMD EPYC).", "Our DFT code, r²SCAN single point (12 atoms, 40 k-points, spin-polarised): 29 s on 4 vCPUs (Intel Xeon).", "Our DFT code, r²SCAN single point, 22 runs (spin-polarised): from 14 s (24 atoms, 90 k-points, light settings) to 3.0 min (24 atoms, 180 k-points) on 16 vCPUs, summing to 19 min.", "Our DFT code, r²SCAN relaxation, 3 runs (spin-polarised): from 58 s (12 atoms, 180 k-points, 7 steps) to 3.0 min (24 atoms, 80 k-points, 6 steps) on 16 vCPUs (Intel Xeon), summing to 6.0 min.", "Our DFT code, r²SCAN single point with band energies, 2 runs (12 atoms, 320 k-points, spin-polarised): 54 s (bands at 28 k-points) and 89 s (bands at 227 k-points) on 16 vCPUs (Intel Xeon).", "Our DFT code, r²SCAN single point with density of states (12 atoms, 80 k-points, 640-point k-mesh for the density of states, spin-polarised): 17 s on 16 vCPUs (AMD EPYC).", "Our DFT code, r²SCAN+SOC single point with density of states (12 atoms, 80 k-points, 640-point k-mesh for the density of states): 96 s on 16 vCPUs (Intel Xeon).", "Together these used 7.8 vCPU-hours."]}}